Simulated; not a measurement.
{"formula": "Rh5Ir6Cu", "space_group": "Immm", "property": "optical response and colour of a metal", "method": {"name": "r²SCAN", "program": "dft", "known_error": "In our tests on 21 metals, its reflectance near 633 nm missed the measured one by 4 percentage points in the median, but by 19 to 28 in copper, TiN and AuAl₂, and in an earlier test by 38 in VN."}, "notes": ["The spectrum is that of independent particles, without local fields or spin–orbit coupling. The free electrons' damping isn't calculated, but taken as 0.1 eV. The transitions between bands are smeared by 0.1 eV, and their lifetimes, which would smooth peaks and dips, are left out.", "A reflectance is a flat surface's at normal incidence, and the colour is that of its mirror reflection in daylight. They and ε are means over polarisations. The film is free-standing and has that mean ε, and the sunlight is AM1.5G. The sphere is far smaller than the wavelength, and a value for a range is a mean over photon energy.", "The lowest plasmon is taken as the first energy at which ε₁ rises through zero with an ε₂ under 2, or under 5 if that zero is sharp."], "structure": {"cell": {"a": 3.809, "b": 7.617, "c": 11.436}, "sites": [["Rh", "2a", 0, 0, 0], ["Rh", "4i", 0, 0, 0.3323], ["Rh", "4j", 0.5, 0, 0.1684], ["Ir", "4h", 0, 0.2513, 0.5], ["Ir", "8l", 0, 0.2504, 0.1662], ["Cu", "2d", 0.5, 0, 0.5]], "relaxed_in": "r²SCAN", "starting_structure": "a calculated one from the Alexandria database"}, "values": {"unscreened_plasma_energy_of_free_electrons_eV": 4.67, "least_unscreened_plasma_energy_over_polarisations_eV": 4.29, "polarisation_of_plasmon_and_onset": "along b", "lowest_plasmon_eV": null, "interband_onset_eV": null, "reflectance_percent": {"450 nm": 76, "550 nm": 78, "633 nm": 79, "650 nm": 80}, "permittivity_at_633_nm": {"ε1": -32, "ε2": 35}, "interband_ε2": {"0.5 eV": 307, "0.75 eV": 191, "1 eV": 102, "1.25 eV": 66, "1.5 eV": 50, "2 eV": 34, "3 eV": 16, "5 eV": 4.5}, "plasmonic_quality_−ε1/ε2_at_633_nm": 0.9, "colour_CIELAB": {"L*": 91, "a*": 0, "b*": 1, "C*": 1}, "sunlight_absorbed_by_an_opaque_piece_percent": 19, "daylight_through_a_10_nm_film_percent": 9, "width_of_hyperbolic_range_eV": 0.0, "absorption_of_a_small_sphere_in_water_um2_per_um3": {"400 to 700 nm": 6.8, "700 to 1350 nm": 1.5}, "mean_interband_ε2_from_800_to_2500_nm": 130}, "ground_state": {"method": "r²SCAN", "program": "dft", "energy_above_hull_meV_per_atom": 56, "magnetic_order": "none"}, "notes_on_the_results": {"notes": ["The free electrons' plasma energy is 4.67 eV (4.8 along a, 4.9 along b and 4.3 along c). The plasmon is given for light polarised along b, where the crystal conducts best. That polarisation's ε₁ first rises through zero at 8.78 eV, but with an ε₂ of 2.4 that is too damped to count as a plasmon. With such a loss a zero counts only if its width is under a fifth of its energy, and this one's width is 3.34 eV. That polarisation has no plasmon up to 24 eV.", "For light polarised along b, the ε₂ of the transitions between bands is already over 1 at 0.3 eV, the lowest energy that is looked at, so no onset is given.", "The absorption of a small sphere of it in water has no strong, clear peak between 0.5 and 5 eV, but rises to 69 μm² per μm³ by 5 eV. The sphere's plasmon needs ε₁ near −3.5 and a small ε₂."]}, "run_times": {"this_property": ["r²SCAN single point with independent-particle optics (12 atoms, 400 k-points, 100-point k-mesh for the optics, 212 bands, k·p interpolation between the k-points): 5.0 min on 4 vCPUs (Intel Xeon)."]}}